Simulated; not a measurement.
{"formula": "HfFe3Zn9", "space_group": "C2/m", "property": "electric field gradients and quadrupole couplings", "method": {"name": "r²SCAN", "program": "dft", "known_error": "In our tests on 74 crystals, none a known magnet or with a U, 83 quadrupole couplings lay typically 10% from the measured ones, but small ones can be far off, and in four salts with nearly degenerate d orbitals Fe's Mössbauer splittings were mostly 1.6 to 3 times too large."}, "notes": ["The gradients are for atoms at rest. Vzz is the tensor's principal value of largest size. A coupling is the size of eQVzz/h, for the isotope's tabulated quadrupole moment Q (Stone, IAEA, INDC(NDS)-0833, 2021). A site's number counts its element's sites in the structure's order.", "Spin–orbit coupling is left out, which can move the gradients at and beside Hf. In our tests it moved some heavy elements' by next to nothing, and Bi's in Bi₂Se₃ by over half.", "The gradients are those of the magnetic state, whose order, uneven filling of the orbitals or slight distortion can give a site a gradient or an asymmetry that the structure's symmetry forbids. Where it makes a site's atoms differ, the largest is given. An NQR line leaves out the hyperfine field of that order, which would split it.", "The remaining notes are on the crystal's structure and ground state.", "r²SCAN puts the magnetic metals Cr, Fe and Co too low in energy beside many of their compounds, so one that has been made can seem unstable, most of all where that element is among its competing phases.", "r²SCAN can give a metal moments that are too large, or that the real one lacks, and can choose the wrong order."], "caution": "Some of these results are doubtful; see the notes after them.", "values": {"sites": {"Hf": {"Vzz_1e21_V_per_m2": 16.6, "asymmetry": 0.34, "isotope": "177Hf", "quadrupole_coupling_size_MHz": 1356, "highest_NQR_line_MHz": 287}, "Fe1": {"Vzz_1e21_V_per_m2": -3.49, "asymmetry": 0.92}, "Fe2": {"Vzz_1e21_V_per_m2": -7.7, "asymmetry": 0.55}, "Zn1": {"Vzz_1e21_V_per_m2": -5.89, "asymmetry": 0.44, "Vzz_axis": "towards a neighbouring Fe", "isotope": "67Zn", "quadrupole_coupling_size_MHz": 17.4, "highest_NQR_line_MHz": 5.03}, "Zn2": {"Vzz_1e21_V_per_m2": -5.7, "asymmetry": 0.72, "Vzz_axis": "at 45° to its shortest bond (to Fe)", "isotope": "67Zn", "quadrupole_coupling_size_MHz": 16.8, "highest_NQR_line_MHz": 4.66}, "Zn3": {"Vzz_1e21_V_per_m2": -5.05, "asymmetry": 0.16, "Vzz_axis": "at 43° to its shortest bond (to Fe)", "isotope": "67Zn", "quadrupole_coupling_size_MHz": 14.9, "highest_NQR_line_MHz": 4.44}}}, "structure": {"cell": {"a": 5.03, "b": 12.085, "c": 6.501, "beta": 111.71}, "sites": [["Hf", "2a", 0, 0, 0], ["Fe", "2c", 0, 0, 0.5], ["Fe", "4e", 0.25, 0.25, 0], ["Zn", "2d", 0, 0.5, 0.5], ["Zn", "8j", 0.1089, 0.3911, 0.216], ["Zn", "8j", 0.1572, 0.1716, 0.3388]], "relaxed_in": "r²SCAN", "starting_structure": "a calculated one from the Alexandria database"}, "ground_state": {"method": "r²SCAN", "program": "dft", "energy_above_hull_meV_per_atom": 73, "magnetic_order": "ferrimagnetic"}, "notes_on_the_results": {"notes": ["At Hf, Fe1 and Fe2, a coarser mesh of k-points may change the gradient by up to a quarter, or by 0.04 × 10²¹ V/m² where it is small.", "Where the asymmetry is near 1, Vzz's sign and axis say little."]}, "run_times": {"this_property": ["r²SCAN single point with electric field gradients, 2 runs (13 atoms, spin-polarised): 53 s (480 k-points) and 3.5 min (1,120 k-points) on 16 vCPUs."]}}